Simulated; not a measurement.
{"formula": "CaTe2", "space_group": "Pa-3", "property": "doping limits", "method": {"name": "r²SCAN+rVV10 supercells of the charged native defects, at one k-point, corrected for their size, and set against HSE06's band edges", "program": "VASP 6.6.1, with our DFT code for the band edges and the permittivity, and pydefect 0.10.1 for the correction", "known_error": "Where two crystals' limits differed by 0.75 eV or more, the one with the lower value had reached the higher measured carrier density in 26 of 26 p-type pairs, mostly against three oxides, and 36 of 47 n-type ones, and in wide gaps the limits can be too hopeful by 0.7 eV or more."}, "notes": ["A limit is the Fermi level at which the first of these native defects costs nothing, and says nothing of whether a dopant dissolves or is shallow.", "The remaining notes are on the crystal's structure and ground state.", "The gap in r²SCAN+rVV10 is typically 20 to 30% too narrow, by our tests.", "With spin–orbit coupling a gap in r²SCAN+rVV10 is usually too narrow, so it needn't be nearer the real one than the gap without."], "values": {"host_band_gap_eV": 2.59, "p_type_limit_above_valence_band_eV": 0.6, "n_type_limit_below_conduction_band_eV": null, "growth_for_these_limits": "the only one that competing phases leave"}, "structure": {"cell": {"a": 7.522}, "sites": [["Ca", "4a", 0, 0, 0], ["Te", "8c", 0.3937, 0.3937, 0.3937]], "relaxed_in": "r²SCAN+rVV10", "starting_structure": "a guess, made by putting other elements into another crystal's structure, and relaxing or resizing it with learned potentials"}, "ground_state": {"method": "r²SCAN+rVV10", "program": "our DFT code", "energy_above_hull_meV_per_atom": 86, "magnetic_order": "none"}, "notes_on_the_results": {"notes": ["The limits are from vacancies of Ca and Te; the vacancy of a whole Te₂ group; interstitial Ca and Te; the antisites Ca on Te and Te on Ca. Net charges are in brackets, with any spin. The elements' usual charges are no guide here, so each is taken with its electrons paired at growing charges of both signs, up to one that is too great for it, and beyond 4 only as far as its ions' full charges lead. One that involves only Ca keeps its usual charge, though. Unpaired electrons are tried where one of those states has a level for them. A listed state needn't be the defect's stable one anywhere in the gap, and at a high charge may include carriers that the host traps beside it. A defect that rebuilds its bonds in a way that wasn't calculated may cost less, which would make a limit too hopeful. No group was calculated as an interstitial. The supercell has 48 atoms, and its images lie 13.0 Å apart. There, at one mean-value k-point, away from Γ, VASP relaxed 52 defect structures with PBEsol, and then, with r²SCAN+rVV10, each defect's best at each charge that it held. A relaxation stops, often at its first step in the second functional, once it is predicted to gain under 4 meV more in the first or 8 meV in the second, and that gain is counted. One that runs out of steps may have up to 50 meV left. The size correction (after Kumagai and Oba) uses a static permittivity of 8.9.", "Aligned by the mean electrostatic potential, HSE06's valence-band top lies 0.31 eV below r²SCAN+rVV10's, and its conduction-band bottom 0.26 eV above r²SCAN+rVV10's, whose gap is 2.02 eV with the supercell's settings. These values leave out spin–orbit coupling, which narrows the ground state's gap by 0.12 eV. HSE06 can make a gap this wide too narrow, and both limits too hopeful. In our tests the limits were up to 0.7 eV too hopeful in main-group oxides and nitrides, and the gaps fell shortest in salts, while those of titanates and a tantalate were about right. The chemical potentials are bounded by the crystal's competing phases, calculated in our DFT code with r²SCAN+rVV10 at 0 K. Any lower form of its own formula is ignored. These energies put the crystal 86 meV per atom above its competing phases of other formulas, so it is taken as level with them, which narrows the chemical potentials' range or fixes them. No growth is in equilibrium with so unstable a crystal. Its own atoms' chemical potentials are on average 0.09 eV higher than those that are used, and one element's may be many times that, which could shift a limit either way.", "p-type limit: 0.60 eV, counted from the valence-band top into the gap. With the Fermi level there, Te on Ca (2+) costs nothing. This is with chemical potentials, counted from the elements at 0 K, of −3.85 eV for Ca and 0.00 eV for Te, in equilibrium with elemental Te and solid CaTe from the Materials Project.", "In that growth, with the Fermi level at the valence-band top, the formation energies, in the order in which the donors would pin it, are −1.21 eV for Te on Ca (2+), −0.51 eV for Te on Ca (3+, spin 1/2), −0.17 eV for Te on Ca (+, spin 1/2), 0.41 eV for Te on Ca (4+), 0.29 eV for interstitial Te (2+), 0.73 eV for the Te vacancy (2+), 0.94 eV for the Te₂ vacancy (2+), 1.00 eV for interstitial Ca (2+), 0.80 eV for interstitial Te (+, spin 1/2), 1.47 eV for the Te vacancy (+, spin 1/2) and 1.60 eV for interstitial Ca (+, spin 1/2). Where a defect costs more at a greater charge, by these energies it never takes that charge with the Fermi level in the gap. For the Te vacancy (4+), interstitial Te (4+) and Ca on Te (2+) there is only a rough estimate from PBEsol, by which each would pin the Fermi level later. Te on Ca (2+) has 6 Te at 3.08 Å, where Ca had 6 Te at 3.17 Å.", "n-type limit: not settled, since the whole cell rearranged around interstitial Te (2−), interstitial Te (4−), Te on Ca (2−) and Te on Ca (4−), which might pin first. The structures that did settle put it at 0.70 eV or more, counted from the conduction-band bottom into the gap. With the Fermi level at that value, the Ca vacancy (2−) costs nothing. This is in the same growth.", "In that growth, with the Fermi level at the conduction-band bottom, the formation energies, in the order in which the acceptors would pin it, are −1.39 eV for the Ca vacancy (2−), −1.18 eV for the Ca vacancy (3−, spin 1/2), −0.11 eV for the Te vacancy (2−) and 0.05 eV for the Ca vacancy (−, spin 1/2). Where a defect costs more at a greater charge, by these energies it never takes that charge with the Fermi level in the gap. For the Te vacancy (4−), the Te₂ vacancy (2−), the Te₂ vacancy (4−), Ca on Te (2−) and Ca on Te (4−) there is only a rough estimate from PBEsol, by which each would pin the Fermi level later. Around the Ca vacancy (2−), its 6 nearest Te (at first 3.17 Å away) move about 0.25 Å inwards.", "The Te₂ vacancy (4+), the Te₂ vacancy (3+) and Ca on Te (4+) are left out, since each doesn't hold that charge here, and takes electrons from the valence band or from distant atoms. The Te vacancy (−) is left out, since it doesn't hold that charge here, and gives electrons to the conduction band or to distant atoms. Whether a defect holds a charge was tested only in PBEsol or r²SCAN, so a state that is left out might be held with the Fermi level between r²SCAN's band edge and HSE06's. A hole or an electron in a wide orbital that is made of a band's own states is taken to move with that band's edge from r²SCAN to HSE06. The formation energies above include that change, which is 0.31 eV for the Te vacancy (+, spin 1/2), 0.62 eV for Te on Ca (4+) and 0.31 eV for Te on Ca (3+, spin 1/2).", "The remaining notes are on the crystal's structure and ground state.", "Another structure of this formula, one built by analogy with a form of BaTe₂, in space group I4/mcm, lies 40 meV per atom below the crystal."]}, "run_times": {"this_property": ["Our DFT code, r²SCAN single point, 2 runs (12 atoms): 3 s (3×3×3 k-mesh) and 4 s (5×5×5 k-mesh) on 4 vCPUs (AMD EPYC).", "Our DFT code, r²SCAN single point with band energies, 4 runs (12 atoms): from 5 s (3×3×3 k-mesh, bands at 17 k-points) to 7 s (54 k-points, bands at 4 k-points) on 4 vCPUs, summing to 25 s.", "Our DFT code, HSE06 single point with band energies (12 atoms, 3×3×3 k-mesh, bands at 3 k-points): 71 s on 16 vCPUs (Intel Xeon).", "Our DFT code, r²SCAN DFPT Γ-point phonons, permittivity and Born charges with their ground state (12 atoms, 32 k-points, further k-points of its own for the field's response): 58 s on 16 vCPUs (Intel Xeon).", "pydefect, finite-size charge corrections, 67 runs: 1 to 3 s each on 4 vCPUs, summing to 2.1 min.", "Our DFT code, r²SCAN DFPT permittivity and Born charges with their ground state (12 atoms, 32 k-points, further k-points of its own for the field's response): 12 s on 16 vCPUs (Intel Xeon).", "Our DFT code, RPA@r²SCAN dielectric matrix at one q-point with its ground state (12 atoms, 1 k-point, 1,776 empty bands, 150 eV screening cutoff): 50 s on 16 vCPUs (Intel Xeon).", "Our DFT code, DD-RSH-CAM single point (12 atoms, 3×3×3 k-mesh): 70 s on 16 vCPUs (Intel Xeon).", "Our DFT code, DD-RSH-CAM's screened stand-in single point with band energies (12 atoms, 3×3×3 k-mesh, bands at 3 k-points): 2.5 min on 16 vCPUs (Intel Xeon).", "Its runs, timed or not, include those on the perfect crystal, and any on an element, but not those behind its hull of competing phases."]}}